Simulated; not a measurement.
{"subject": "a clean grain boundary", "material": "Sn (β-tin)", "boundary": "(312) twin boundary", "method": "Plane-wave PAW DFT in our DFT code, at 0 K, without vibrations or spin–orbit coupling. The cell is a periodic bicrystal of 48 atoms, with two equivalent boundaries about 15 Å apart. r²SCAN relaxed its atoms (to 0.01 eV/Å, from a shaken start in place of the program's test for saddles) and its third vector, with the other two held at r²SCAN's bulk lattice. The boundary's energy is the bicrystal's excess over the perfect crystal, on the same k-points in the plane. The work of separation is the energy to part one boundary into two faces in the same repeat, so it has no plastic work and no larger reconstruction. The faces are as the cut leaves them, and may keep part of the boundary. r²SCAN relaxed the faces on a coarser mesh, and their energy is on the bicrystal's. The values in PBEsol and RPBE are single points on r²SCAN's structures, scaled evenly to each method's own bulk volume. The bicrystal's mesh has 126 k-points, a Gaussian smearing of 0.15 eV is extrapolated to none, and the smooth cutoff's middle is 450 eV in r²SCAN, 450 eV in PBEsol and 450 eV in RPBE. The search for lower electronic states was on for these energies.", "search": "Potentials only proposed the structures. 6,144 trials, many with annealing, varied the grains' slide and the boundary's number of atoms, in repeats of up to 2 coincidence cells. Most ran on the learned potential NEP89, and the learned potential PET-MAD ranked the best. The first two searches, which were independent, ended on the same energy. r²SCAN relaxed 2 candidates, and this is the lowest that ended soundly, or the simplest within 0.003 J/m² plus 0.7% of it. The cut is the weakest that the potential found among 28 flat and wavy ones.", "lab_check": "This sort missed its lab check, of clean boundaries in metals. The median of three of our higher-energy boundaries stood for a polycrystal. The energies were measured hot, and ours are at 0 K. Works of separation are unchecked.", "our_tests": "These are of samples from all our crystals. Of 62 boundaries searched again, about three times as long and from other seeds, 4 fell by 3 to 5% in energy and no other by over 1%. In 30, grains 1.7 times as thick changed the energy by 1.3% on average (at most 6.5%), and the excess volume by 0.03 Å (10% of its mean). Relaxing 13 again, with no symmetry and the program's own tolerances and test for saddles, left 12 within 0.5%, while one grain of the other transformed. On six, VASP's r²SCAN was within 3% of our DFT code's in the work of separation, and in the energy within 4%, or 0.003 J/m² for a twin of 0.02.", "doubts": ["In our r²SCAN single points α-tin lies about 0.12 eV an atom below β-tin, and the simple hexagonal form only 0.006 above, so open or wide cores may be favoured.", "Some of these results are doubtful; see the notes after them."], "geometry": {"relation": "The upper grain is the lower one turned by 180° about the boundary's normal.", "disorientation_deg": 81, "lower_grain's_directions": {"x": "[1-1-1]"}, "r²SCAN_lattice_constants_A": [5.883, 5.883, 3.189], "in_series": ["twins by 180° about the boundary's normal"]}, "boundary_energy_J_m2": {"r²SCAN": 0.16, "PBEsol": 0.199, "RPBE": 0.117}, "work_of_separation_J_m2": {"r²SCAN": 0.83, "PBEsol": 1.0, "RPBE": 0.51}, "agreement": "The methods agree on the sign of the boundary's energy, and span 51% of r²SCAN's value. The methods agree on the sign of the work of separation, and span 59% of r²SCAN's value.", "r²SCAN_plain_faces": {"about": "r²SCAN relaxed the perfect crystal's slab, 14 Å thick or more and in its smallest repeat, at the flat cut on this plane that the potential found weakest. Where the grains' planes differ, it's the mean of their two slabs. The work to those faces is the work of that cleaving less the boundary's energy. ", "work_of_cleaving_the_perfect_crystal_J_m2": 1.02, "work_of_separation_to_those_faces_J_m2": 0.86}, "r²SCAN_form": {"about": "A bond joins atoms within 4.12 Å. An atom is disturbed if its nearest shells, of twelve or more atoms, lie, as a root mean square, over a tenth of the shortest bond from their places in either grain. A hole's radius is the distance from its middle to the nearest nucleus. Counts are for one boundary.", "excess_volume_A3_per_A2": 0.22, "repeat_in_coincidence_cells": 1, "repeat's_area_A2": 45.6, "the_boundary's_plane_is": "a mirror", "disturbed_atoms_per_nm2": 21.9, "net_bonds_missing_per_nm2": 8.8, "bonds_cut_in_separation_per_nm2": 26.3, "shortest_distances_A": {"bicrystal": {"Sn–Sn": 2.92}, "bulk": {"Sn–Sn": 3.05}}, "roomiest_hole's_radius_A": {"bicrystal": 2.71, "bulk": 2.27}}, "r²SCAN_sites": {"about": "The 11 most disturbed of the boundary's unlike sites, and then the bulk's.", "columns": ["element", "height_over_the_boundary_A", "in_each_repeat", "bonds", "shortest_bond_A", "mean_bond_A", "voronoi_volume_A3", "bader_charge_e"], "rows": [["Sn", 0.0, 1, 10, 3.01, 3.46, 30.5, 0.04], ["Sn", 0.0, 1, 10, 3.01, 3.37, 27.8, -0.07], ["Sn", 1.46, 2, 8, 2.92, 3.31, 29.7, -0.02], ["Sn", 1.56, 2, 9, 3.02, 3.3, 28.1, 0.04], ["Sn", 2.36, 2, 9, 2.94, 3.34, 28.4, -0.03], ["Sn", 2.41, 2, 10, 3.02, 3.38, 27.8, 0.01], ["Sn", 3.83, 2, 10, 3.01, 3.36, 27.2, 0.0], ["Sn", 3.78, 2, 10, 3.02, 3.38, 27.4, -0.01], ["Sn", 4.95, 2, 10, 3.01, 3.37, 27.6, 0.0], ["Sn", 4.87, 2, 10, 3.04, 3.39, 28.1, 0.02], ["Sn", 6.2, 2, 10, 3.04, 3.37, 27.5, 0.0], ["Sn", "bulk", null, 10, 3.05, 3.37, 27.6, 0.0]]}, "r²SCAN_structure": {"about": "The relaxed bicrystal, in Cartesian Å. One boundary lies at z = 14.75, and the other at about 0.", "cell": [[4.455, 0.0, 0.0], [-2.173, 10.232, 0.0], [0.0, 0.0, 29.496]], "atoms": ["Sn -1.37 9.13 0.00", "Sn 3.64 1.44 0.00", "Sn -0.17 5.64 1.46", "Sn 1.41 3.05 1.56", "Sn 2.03 7.38 2.36", "Sn 0.37 9.95 2.41", "Sn 0.27 1.29 3.78", "Sn 3.20 3.93 3.83", "Sn -0.82 8.15 4.87", "Sn 0.94 5.66 4.95", "Sn 1.96 2.12 6.18", "Sn 1.43 9.77 6.20", "Sn -0.27 3.84 7.35", "Sn 2.55 6.40 7.40", "Sn 0.85 0.46 8.55", "Sn 0.32 8.12 8.57", "Sn 1.35 4.57 9.80", "Sn 3.11 2.08 9.88", "Sn -0.91 6.30 10.92", "Sn 2.01 8.94 10.97", "Sn 1.91 0.28 12.33", "Sn 0.25 2.86 12.39", "Sn 0.88 7.18 13.19", "Sn 2.45 4.59 13.29", "Sn 3.65 1.10 14.75", "Sn -1.36 8.79 14.75", "Sn 2.45 4.59 16.21", "Sn 0.88 7.18 16.31", "Sn 0.25 2.86 17.10", "Sn 1.91 0.28 17.16", "Sn 2.01 8.94 18.53", "Sn -0.91 6.30 18.58", "Sn 3.11 2.08 19.61", "Sn 1.35 4.57 19.70", "Sn 0.32 8.12 20.92", "Sn 0.85 0.46 20.95", "Sn 2.55 6.40 22.10", "Sn -0.27 3.84 22.14", "Sn 1.43 9.77 23.30", "Sn 1.96 2.12 23.32", "Sn 0.94 5.66 24.55", "Sn -0.82 8.15 24.63", "Sn 3.20 3.93 25.67", "Sn 0.27 1.29 25.72", "Sn 0.37 9.95 27.08", "Sn 2.03 7.38 27.14", "Sn 1.41 3.05 27.94", "Sn -0.17 5.64 28.04"]}, "notes_on_the_results": {"doubts": ["The grains are distorted even in their middles (an atom's neighbours lie up to 0.13 Å from their places), so the two boundaries interact. ", "So small an energy is sensitive to the k-points. "]}, "run_times": ["search for the boundary's low forms, on the learned potential NEP89 (in LAMMPS) and the learned potential PET-MAD, 2 runs: 633 to 748 s each on 16 vCPUs (AMD EPYC).", "r²SCAN relaxation of the bulk, in our DFT code (2 atoms): 117 s on 16 vCPUs (AMD EPYC).", "r²SCAN relaxation of one form of the boundary, with single points of it and of the perfect crystal, in our DFT code, 2 runs (48 to 96 atoms): 416 to 439 s each on 16 vCPUs (AMD EPYC, Intel Xeon).", "r²SCAN single points of the bicrystal and the perfect crystal, in our DFT code (48 atoms): 367 s on 16 vCPUs (AMD EPYC).", "search for the weakest cut, on the learned potential PET-MAD (48 atoms): 37 s on 16 vCPUs (Intel Xeon).", "r²SCAN relaxation and single point of the cleaved cell, in our DFT code, 2 runs (24 to 48 atoms): 497 to 621 s each on 16 vCPUs (Intel Xeon).", "PBEsol relaxation of the bulk, in our DFT code (2 atoms): 77 s on 16 vCPUs (AMD EPYC).", "PBEsol single points of the bicrystal and the perfect crystal, in our DFT code (48 atoms): 143 s on 16 vCPUs (AMD EPYC).", "PBEsol single point of the cleaved cell, in our DFT code (48 atoms): 628 s on 16 vCPUs (Intel Xeon).", "RPBE relaxation of the bulk, in our DFT code (2 atoms): 103 s on 16 vCPUs (AMD EPYC).", "RPBE single points of the bicrystal and the perfect crystal, in our DFT code (48 atoms): 374 s on 16 vCPUs (Intel Xeon).", "RPBE single point of the cleaved cell, in our DFT code (48 atoms): 722 s on 16 vCPUs (Intel Xeon).", "search for the perfect crystal's weakest flat cut, on the learned potential PET-MAD (24 atoms): 23 s on 8 vCPUs (AMD EPYC)."]}